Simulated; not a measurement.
{"formula": "Na4ZnPd3O8", "space_group": "C2/m", "property": "refractive index and optical absorption", "method": {"name": "r²SCAN by independent particles, moved to HSE06's gap, without excitons, local fields, phonons or spin–orbit coupling", "program": "dft", "known_error": "In our tests on 54 crystals with direct gaps over 1.2 eV, it missed the refractive index measured below the gap by 3% on average, while Abbe numbers were about a quarter too high, and absorption near the edge was often only half the measured."}, "notes": ["The onsets share the error of HSE06's gap. We have no test on such crystals, and in our tests on nine compounds of Pd, Pt or Ir without moments, none an oxide, fluoride or chloride, HSE06 missed the measured gap by 0.3 eV on average, either way.", "Coordinates of k are in the reciprocal axes of the conventional cell.", "The remaining notes are on the crystal's structure and ground state.", "The gap of an oxide of Zn, Cd, In or tetravalent Sn in r²SCAN is often half the real one."], "caution": "Some of these results are doubtful; see the notes after them.", "structure": {"cell": {"a": 11.499, "b": 6.04, "c": 6.139, "beta": 121.18}, "sites": [["Na", "2a", 0, 0, 0], ["Na", "2b", 0, 0.5, 0], ["Na", "4f", 0.25, 0.25, 0.5], ["Zn", "2c", 0, 0, 0.5], ["Pd", "2d", 0, 0.5, 0.5], ["Pd", "4e", 0.25, 0.25, 0], ["O", "4i", 0.2224, 0, 0.1871], ["O", "4i", 0.2535, 0, 0.7826], ["O", "8j", 0.0433, 0.2546, 0.7537]], "relaxed_in": "r²SCAN", "starting_structure": "a calculated one from the Alexandria database"}, "values": {"refractive_index_at_long_wavelengths": 2.43, "electronic_permittivity": 5.91, "refractive_index_at_589_nm": 2.85, "refractive_index_at_589_nm_by_polarisation": {"at 21° from c": 2.37, "along b": 2.7, "at 53° from a": 3.39}, "birefringence_at_long_wavelengths": 0.476, "birefringence_at_589_nm": 1.026, "abbe_number": null, "onset_of_direct_absorption_at_1_per_μm_eV": 2.13, "onset_above_band_gap_eV": 0.52, "onset_of_direct_absorption_at_10_per_μm_eV": 2.75, "direct_absorption_at_589_nm_per_μm": 0, "efficiency_of_an_ideal_solar_cell_0.5_μm_thick_by_direct_absorption_percent": 14.0}, "ground_state": {"method": "r²SCAN", "program": "dft", "energy_above_hull_meV_per_atom": 46, "magnetic_order": "none"}, "notes_on_the_results": {"notes": ["Every transition is moved up by 1.12 eV, which makes the least direct gap 2.12 eV, as in HSE06. The band gap in HSE06 is 1.61 eV, and without phonons nothing is absorbed between the two. The calculated cell is nearly 2 copies of a smaller one, whose bands it folds together, so the least direct gap here may be an indirect gap of that smaller cell.", "The transition across r²SCAN's least direct gap, at the zone-boundary point k = (1, 0, 0) in this cell's folded zone, is weak: its Kane energy 2|p|²/m is 0.26 eV, as a mean over polarisations. The first transition at that point whose mean Kane energy is 1 eV or more lies 2.08 eV higher.", "Some polarisation reaches 1 per μm at 2.12 eV, and at 2.22 eV all of them do, a spread of 0.10 eV. The first polarisation lies at 44° from a and the last at 7° from c, 84° apart.", "Up to 9 eV, the mean ε₂, smoothed by 0.1 eV, has peaks of 6.7 at 3.3 eV and 7.2 at 5.7 eV.", "The mean index rises by 0.1790 from 656 to 486 nm, for an Abbe number of 10.4, which doesn't count, since the crystal absorbs at or near those wavelengths.", "Sunlight (AM1.5G) offers 25.3 mA/cm² above the band gap of 1.61 eV, of which a film 500 nm thick on a mirror, with no reflection at its front, absorbs 11.8 by direct transitions. With only the radiative loss of a perfect absorber with that gap, a film's efficiency would be 14.0%. That is as uncertain as the absorption near the edge.", "The shift exceeds the gap that it corrects, so the strength of the absorption near the edge is uncertain."]}, "run_times": {"this_property": ["HSE06 single point with band energies (16 atoms, 100 k-points, bands at 6 k-points): 40 s on 16 vCPUs (Intel Xeon).", "r²SCAN single point with independent-particle optics (16 atoms, 180 k-points, 90-point k-mesh for the optics, 133 bands, k·p interpolation between the k-points): 2.5 min on 4 vCPUs (Intel Xeon).", "r²SCAN single point with independent-particle optics (16 atoms, 180 k-points, 1 k-point for the optics, 36 empty bands): 66 s on 4 vCPUs (Intel Xeon).", "Together these used 25 vCPU-minutes."]}}